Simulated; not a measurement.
{"formula": "Ni3RhGa4", "space_group": "R3", "property": "electric field gradients and quadrupole couplings", "method": {"name": "r²SCAN", "program": "our DFT code", "known_error": "In our tests on 74 crystals, 83 quadrupole couplings of various elements lay typically 10% from the measured ones, and within 25% four times in five, though small ones can be far off."}, "notes": ["The gradients are for atoms at rest. Vzz is the tensor's principal value of largest size. A coupling is the size of eQVzz/h, for the isotope's tabulated quadrupole moment Q (Stone, IAEA, INDC(NDS)-0833, 2021). A site's number counts its element's sites in the structure's order.", "The gradient at Ni is less sure than the known error says. In our repeats of gradients over 0.3 × 10²¹ V/m² that passed our other checks, our DFT code's and VASP's sizes differed by over a quarter at 17 of 48 sites of Ni and 12 of 44 of Ir, against 4% of all others."], "caution": "Some of these results are doubtful; see the notes after them.", "values": {"sites": {"Ni": {"Vzz_1e21_V_per_m2": 1.83, "asymmetry": 0.19, "isotope": "61Ni", "quadrupole_coupling_size_MHz": 7.15, "highest_NQR_line_MHz": 3.6}, "Rh": {"Vzz_1e21_V_per_m2": 1.52, "asymmetry": 0.0}, "Ga1": {"Vzz_1e21_V_per_m2": -8.57, "asymmetry": 0.0, "Vzz_axis": "along c (towards a neighbouring Rh)", "isotope": "69Ga", "quadrupole_coupling_size_MHz": 35.4, "highest_NQR_line_MHz": 17.7}, "Ga2": {"Vzz_1e21_V_per_m2": -6.05, "asymmetry": 0.38, "Vzz_axis": "at 19° to its shortest bond (to Ni)", "isotope": "69Ga", "quadrupole_coupling_size_MHz": 25.0, "highest_NQR_line_MHz": 12.8}}}, "structure": {"cell": {"a": 6.589, "c": 8.15}, "sites": [["Ni", "9b", 0.0248, 0.7683, 0], ["Rh", "3a", 0, 0, 0.5219], ["Ga", "3a", 0, 0, 0.2201], ["Ga", "9b", 0.1063, 0.3997, 0.4336]], "relaxed_in": "r²SCAN", "starting_structure": "a calculated one, made by putting other elements into a structure from the Materials Project or the Crystallography Open Database and relaxing it with the learned potential PET-OMat"}, "ground_state": {"method": "r²SCAN", "program": "our DFT code", "energy_above_hull_meV_per_atom": 37, "magnetic_order": "none"}, "notes_on_the_results": {"notes": ["By Löwdin's projections, Ga1's p orbital along the axis of Vzz holds 0.88 electrons, and the two across it 0.73 each on average; Ga2's p orbital along the axis of Vzz holds 0.85 electrons, and the two across it 0.74 each on average. These counts move charge from anions to cations, so they compare only between sites with like neighbours, and to about 0.03 electron. In our tests an imbalance of under 0.2 electron followed the gradient poorly.", "At Ni and Rh, a coarser mesh of k-points may change the gradient by up to a quarter, or by 0.04 × 10²¹ V/m² where it is small."]}, "run_times": {"this_property": ["Our DFT code, r²SCAN single point with electric field gradients, 2 runs (8 atoms): 25 s (2,000 k-points) and 55 s (4,000 k-points) on 16 vCPUs (AMD EPYC).", "Our DFT code, r²SCAN single point (8 atoms, 864 k-points): 70 s on 4 vCPUs (AMD EPYC).", "Together these used 26 vCPU-minutes."]}}